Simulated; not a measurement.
{"formula": "YNiSb", "space_group": "F-43m", "property": "relaxed structure and ground state", "method": {"name": "vdW-DF2", "program": "VASP 6.6.1", "in_general": "The crystal is relaxed with density functional theory in VASP, a plane-wave PAW code, using vdW-DF2, a nonlocal van der Waals functional, with spin. DFT starts from a learned potential's guess (PET-MAD or PET-OMat) where that lies near the starting structure, and from the starting structure too where the guess goes far. A few collinear magnetic orders are tried wherever a moment survives, and the relaxation keeps the starting symmetry unless such an order lowers it. All this is at 0 K, for perfectly ordered crystals, without zero-point energy, spin–orbit coupling or a Hubbard U. VASP gives the energies, forces and stresses, and our own optimiser moves the atoms and the cell, with the stress corrected for the finite cutoff."}, "values": {"volume_Å3_per_atom": 23.3, "density_g_per_cm3": 6.4, "formation_energy_eV_per_atom": -0.832, "band_gap_eV": 0.26, "least_direct_gap_eV": 0.93, "magnetic_order": "none"}, "structure": {"cell": {"a": 6.539}, "sites": [["Y", "4a", 0, 0, 0], ["Ni", "4c", 0.25, 0.25, 0.25], ["Sb", "4b", 0.5, 0.5, 0.5]], "relaxed_in": "vdW-DF2", "starting_structure": "a measured one from the Crystallography Open Database", "before_relaxation": {"space_group": "F-43m", "cell": {"a": 6.312}, "sites": [["Y", "4a", 0, 0, 0], ["Ni", "4c", 0.25, 0.25, 0.25], ["Sb", "4b", 0.5, 0.5, 0.5]]}}, "measured": ["Measured at an unlisted temperature: a = 6.312 Å (Proc. Rare Earth Res. Conf., 11th 2, 642, 1974; COD 1523479). The relaxed volume is 11.2% larger."], "notes_on_the_results": {"notes": ["Relaxed YNiSb: space group F-43m, 3 atoms in the primitive cell, 23.30 Å³ per atom, 6.40 g/cm³", "Neighbours: Y has 4 Ni at 2.83 Å and 6 Sb at 3.27 Å. Ni has 4 Sb at 2.83 Å and 4 Y at 2.83 Å. Sb has 4 Ni at 2.83 Å and 6 Y at 3.27 Å.", "Formation energy: −0.832 eV per atom, from hcp Y (space group P6_3/mmc), ferromagnetic fcc Ni (space group Fm-3m) and rhombohedral Sb (space group R-3m).", "Magnetism: no moments survive from a start with parallel spins.", "Band gap (vdW-DF2): 0.26 eV, indirect, from Γ to X. The least direct gap is 0.93 eV, at a point near k = (0.05, 0.04, 0). Here k is in the reciprocal axes of the conventional cell."]}, "run_times": {"this_calculation": ["VASP, vdW-DF2 single point, 5 runs (3 atoms): from 17 s (5×5×5 k-mesh, light settings) to 77 s (7×7×7 k-mesh) on 16 vCPUs, summing to 3.4 min.", "The learned potential PET-OMat, finite-difference Hessian to precondition DFT's relaxation (3 atoms): 4 s on 4 vCPUs (AMD EPYC).", "VASP, vdW-DF2 relaxation (3 atoms, 5×5×5 k-mesh, 3 steps): 72 s on 16 vCPUs (Intel Xeon).", "VASP, vdW-DF2 single point with band energies (3 atoms, 7×7×7 k-mesh, bands at 108 k-points): 86 s on 16 vCPUs (AMD EPYC).", "Together these used 97 vCPU-minutes."]}}